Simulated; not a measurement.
{"formula": "ScCr2B6", "space_group": "Immm", "property": "magnetic ground state among collinear orders", "method": {"name": "r²SCAN", "program": "dft", "known_error": "On metals of V to Ni other than oxides and halides in our tests, it told rightly whether a magnet has a net moment or is an antiferromagnet in 82 of 96, made strong magnets' net moments 14% too large on average, and gave moments to 13 of 22 that have no magnetic order. Its competing phases and elements may have used any of our builds. Put on one zero, their energies agreed within 0.13 meV per atom in nine of ten, but about one magnetic run in fifty ended in another state."}, "notes": ["The moments are spins alone, and a site's is that within a sphere whose radius is about 0.4 of its atom's shortest bond.", "r²SCAN puts the magnetic metals Cr, Fe and Co too low in energy beside many of their compounds, so one that has been made can seem unstable, most of all where that element is among its competing phases.", "Plain r²SCAN's moments in the antiferromagnetic metals that we tested were about right where the measured ones are large, but 1 to 2 μB too high where those are about 2 μB or less. Plain r²SCAN also gives moments, small or large, to many metals that have no magnetic order."], "caution": "Some of these results are doubtful; see the notes after them.", "structure": {"cell": {"a": 3.01, "b": 6.365, "c": 8.242}, "sites": [["Sc", "2a", 0, 0, 0], ["Cr", "4j", 0.5, 0, 0.3469], ["B", "4h", 0, 0.1485, 0.5], ["B", "8l", 0, 0.2418, 0.3052]], "relaxed_in": "r²SCAN", "starting_structure": "a calculated one from the Alexandria database"}, "values": {"magnetic_order": "antiferromagnetic", "kind_of_order_is_decided_in_this_method": false, "net_moment_μB_per_formula_unit": 0.0, "site_moments_μB": {"Cr": [0.65, -0.65]}, "list_of_orders": [{"order": "the ground state's order (spins opposed in all of the Cr–Cr pairs at 2.53 Å, all at 3.00 Å, half at 3.85 Å, all at 5.72 Å and half at 5.73 Å)", "energy_meV_per_magnetic_atom": -1.6}, {"order": "spins opposed in none of the Cr–Cr pairs at 2.53 Å, none at 3.00 Å, all at 3.85 Å, none at 5.72 Å and all at 5.73 Å (0.4 μB on Cr)", "energy_meV_per_magnetic_atom": -1.3}, {"order": "spins opposed in none of the Cr–Cr pairs at 2.53 Å, all at 3.00 Å, half at 3.85 Å, all at 5.72 Å and half at 5.73 Å (0.4 μB on Cr)", "energy_meV_per_magnetic_atom": -1.1}, {"order": "spins opposed in all of the Cr–Cr pairs at 2.53 Å, all at 3.00 Å, half at 3.85 Å, none at 5.72 Å and half at 5.73 Å (0.2 μB on Cr)", "energy_meV_per_magnetic_atom": -0.3}, {"order": "parallel spins (0.2 μB on Cr)", "energy_meV_per_magnetic_atom": 0}]}, "ground_state": {"method": "r²SCAN", "program": "dft", "energy_above_hull_meV_per_atom": 105}, "notes_on_the_results": {"notes": ["By their coarse meshes of k-points, the list's energies can be several meV off.", "The magnetic order is undecided, since the lowest states are too close to rank with confidence. One of them has a net moment of 0.6 μB per formula unit, and the values are for another. Spins are opposed in all of the Cr–Cr pairs at 2.52 Å and in all at 3.01 Å. DFT often gives a metal weak moments that the real one lacks, so this one's may not be real.", "This is the lowest state found from 16 collinear starts. The list's distances and energies, per Cr, are from rougher runs with fewer k-points, on the structure relaxed from parallel spins. With the two compared states relaxed and with the full k-points, this state lies 3.8 meV per Cr below parallel spins. The list leaves out the state without moments, which lies at +3.5."]}}